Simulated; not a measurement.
{"molecule": "MoCl4(OEt)", "what": "The cross section and rate for the ionisation of tetrachloro(ethoxo)molybdenum by electrons, with its polarisability, in the gas", "formula": "C2H5Cl4MoO", "ligands": {"OEt": "ethoxo"}, "about": "Each species is calculated as one molecule in vacuum, in its lowest form found. Molecules are chosen to fill series, and some have never been made.", "series": ["The ions of MoCl4X, in the gas", "The ions of MoClₙ(OEt), in the gas"], "method": {"structure": "The lowest form found of the neutral, a doublet, from starts that the learned potential OrbMol-v2 proposed. It was relaxed in ωB97X-D3(BJ), in PySCF.", "cross_section": "The binary-encounter-Bethe (BEB) model of Kim and Rudd (Phys. Rev. A 50, 3954), a formula with no fitted constant, on the binding and kinetic energies of Hartree–Fock orbitals from PySCF 2.15.1. Those are in def2-TZVP. The level with the largest share (45%) of the orbital that ωB97X-D3(BJ)'s ion lacks is moved to ωB97M-V's vertical ionisation energy, as is any that lies above that, and the others keep Hartree–Fock's energies, which are often too deep. The rates depend strongly on those levels, so they're rougher than the peak. It's the total over all the ions that a collision gives, but leaves out excitation followed by autoionisation. Orbitals of like energies are listed together. Atoms beyond Ne have that basis uncontracted, and SBKJC core potentials, after Huo and Kim (Chem. Phys. Lett. 319, 576). Ionisation from those cores is left out.", "on_G₀W₀'s_levels": "The same sum, on ωB97X-D3(BJ)'s orbitals in that basis, with their binding energies from PySCF's G₀W₀ (density-fitted, by analytic continuation), and with no level moved. Each estimates a band of the photoelectron spectrum, without spin–orbit coupling, though beyond about 20 eV a real band often breaks up into satellites. Levels that DFT puts deeper than 40 eV only keep DFT's energies, and are marked so. A level's make-up is Löwdin's, in the free atoms' orbitals. Each spin has levels of its own, which only roughly stand for the ion's multiplets.", "dipole_and_polarisability": "ωB97M-V without its VV10 term, in PySCF, with all electrons in x2c-TZVPPall and diffuse functions. The polarisability is the electronic part alone, from the dipole in small static fields."}, "checks_against_measurements": ["On 1 measured peak cross section of a transition metal's compound, BEB on Hartree–Fock's levels is off by 0.30 Å² (2.0%), but that is too few to judge. BEB on G₀W₀'s levels is off by 9.7%.", "The rates, and the cross sections away from the peak, aren't checked.", "On 23 measured first photoelectron bands of transition metals' compounds (mostly closed shells), G₀W₀ is off by a mean of 0.25 eV (2.6%) and at most 0.7 eV, which passes the limit of 5% that was set beforehand. Their deeper levels aren't checked.", "On 16 measured polarisabilities (of hydrides, halides, three metallocenes and OsO4), ωB97M-V is off by a mean of 0.31 Å³ (3.6%), which passes the limit of 6% that was set beforehand, as do its trends. It had no case like this one, so this counts as unchecked."], "doubts": ["Some of these results are doubtful; see the notes after them."], "vertical_ionisation_energy_eV": {"ωB97M-V": 9.11, "PBE0-D3(BJ)": 8.77, "r²SCAN-D4": 8.38, "B2GP-PLYP-D3(BJ)": 8.41}, "Hartree–Fock_orbitals_[binding_eV,kinetic_eV,electrons]": [[11.5, 26.0, 1], [11.6, 33.3, 1, "moved to the ionisation energy"], [11.9, 26.6, 2], [12.1, 34.2, 1], [12.2, 24.6, 3], [12.5, 27.9, 3], [13.1, 26.7, 2], [13.8, 25.0, 2], [14.2, 29.8, 2], [14.2, 33.7, 2], [14.6, 28.3, 2], [14.7, 23.6, 1], [15.4, 28.7, 4], [15.5, 30.8, 2], [15.8, 30.8, 2], [16.5, 38.9, 2], [17.3, 41.5, 1], [18.3, 48.0, 2], [19.4, 39.4, 2], [19.8, 42.4, 2], [24.4, 41.5, 2], [28.8, 21.4, 1], [28.9, 28.0, 2], [28.9, 34.5, 1], [29.4, 16.7, 4], [30.1, 15.0, 2], [38.3, 73.7, 2], [54.3, 50.8, 2], [56.7, 50.5, 3], [57.3, 50.6, 1], [87.6, 33.3, 2], [307.5, 436.0, 4], [562.3, 794.4, 2]], "BEB_cross_section_Å²": {"10 eV": 0.0719, "12 eV": 0.272, "15 eV": 2.14, "20 eV": 7.11, "30 eV": 14.3, "50 eV": 20.5, "70 eV": 22.0, "100 eV": 21.5, "200 eV": 17.2, "500 eV": 10.1, "1000 eV": 6.14}, "its_peak": {"eV": 76, "Å²": 22.0}, "BEB_rate_coefficient_for_Maxwellian_electrons_m³_per_s": {"kT = 2 eV": {"value": 3.4e-16, "with_the_methods'_highest_and_lowest_ionisation_energies": [3.4e-16, 4e-16]}, "kT = 3 eV": {"value": 3.2e-15, "with_the_methods'_highest_and_lowest_ionisation_energies": [3.2e-15, 3.5e-15]}, "kT = 5 eV": {"value": 2.4e-14, "with_the_methods'_highest_and_lowest_ionisation_energies": [2.4e-14, 2.5e-14]}, "kT = 10 eV": {"value": 1.4e-13, "with_the_methods'_highest_and_lowest_ionisation_energies": [1.4e-13, 1.4e-13]}}, "on_G₀W₀'s_levels": {"G₀W₀_levels_[binding_eV,kinetic_eV,electrons,make-up]": [[9.2, 47.8, 1, "54% Cl 3p, 45% Mo 4d"], [10.5, 26.4, 1, "99% Cl 3p"], [10.9, 27.1, 3, "97% Cl 3p"], [11.1, 25.1, 3, "97% Cl 3p"], [11.3, 26.4, 1, "95% Cl 3p"], [11.4, 30.9, 2, "86% Cl 3p"], [11.9, 28.9, 2, "84% Cl 3p"], [12.5, 27.5, 2, "80% Cl 3p"], [12.7, 35.2, 2, "57% Cl 3p, 21% O 2p"], [12.9, 29.6, 2, "70% Cl 3p"], [13.3, 23.4, 1, "73% Cl 3p, 23% Mo 4d"], [13.6, 28.9, 2, "30% C 2p, 29% Cl 3p"], [13.9, 26.5, 2, "73% Cl 3p"], [13.9, 32.1, 2, "55% Cl 3p, 29% Mo 4d"], [14.1, 32.4, 1, "44% Mo 4d, 42% Cl 3p"], [14.2, 31.7, 2, "36% C 2p, 28% Cl 3p"], [14.4, 32.2, 1, "29% Cl 3p, 27% C 2p"], [14.6, 31.8, 1, "37% C 2p, 24% H 1s"], [14.9, 39.1, 2, "29% C 2p, 26% O 2p"], [16.2, 46.8, 2, "42% O 2p, 30% C 2p"], [17.5, 36.5, 2, "42% C 2p, 30% O 2p"], [17.7, 44.0, 2, "36% O 2p, 35% C 2p"], [21.7, 43.3, 2, "31% C 2s, 27% H 1s"], [24.4, 18.5, 3, "82% Cl 3s"], [24.4, 22.0, 1, "77% Cl 3s"], [25.0, 15.8, 4, "88% Cl 3s"], [25.0, 36.5, 2, "38% C 2s, 23% Cl 3s"], [32.1, 73.8, 2, "66% O 2s"], [48.4, 50.4, 2, "98% Mo 4p", "DFT's"], [49.7, 50.3, 4, "97% Mo 4p", "DFT's"], [76.5, 33.4, 2, "97% Mo 4s", "DFT's"], [281.5, 435.5, 4, "99% C 1s", "DFT's"], [525.8, 793.8, 2, "100% O 1s", "DFT's"]], "BEB_cross_section_Å²": {"10 eV": 0.052, "12 eV": 0.746, "15 eV": 3.85, "20 eV": 10.0, "30 eV": 18.3, "50 eV": 24.9, "70 eV": 26.1, "100 eV": 25.2, "200 eV": 19.8, "500 eV": 11.5, "1000 eV": 6.96}, "its_peak": {"eV": 72, "Å²": 26.1}, "BEB_rate_coefficient_for_Maxwellian_electrons_m³_per_s": {"kT = 2 eV": 5.6e-16, "kT = 3 eV": 5.1e-15, "kT = 5 eV": 3.5e-14, "kT = 10 eV": 1.8e-13}, "agreement": "Its first level, at 9.16 eV, is 1% above ωB97M-V's vertical ionisation energy. Its peak is 19% above that on Hartree–Fock's levels, and its rate at kT = 3 eV is 56% above theirs."}, "in_ωB97M-V": {"dipole_moment_D": 4.78, "mean_polarisability_Å³": 20.3}, "atoms_in_ωB97X-D3(BJ)_Å": "Mo 0.000 0.000 0.000; Cl -1.534 1.569 0.674; Cl 1.554 1.617 -0.053; Cl 1.679 -1.546 -0.393; Cl -0.496 -1.174 1.848; C -1.746 -2.631 -1.651; C -0.974 -1.556 -2.383; O -0.770 -0.406 -1.532; H -1.178 -2.991 -0.780; H -2.724 -2.254 -1.316; H -1.913 -3.481 -2.330; H -1.506 -1.173 -3.266; H 0.037 -1.889 -2.670", "notes_on_the_results": {"doubts": ["ωB97M-V lies 0.34 eV outside the other functionals' range for the vertical ionisation energy, so the main value is unsure. In smaller compounds of transition metals where it did so, CCSD(T) usually lay towards the others."]}, "run_times": ["ωB97X-D3(BJ) relaxations of a neutral species, with its vibrations, and its single points in four functionals and with spin–orbit coupling, and its ions at that structure, its Hartree–Fock orbitals and its dipole in small fields, in PySCF (13 atoms): 3,601 s on 8 vCPUs (AMD EPYC).", "ωB97X-D3(BJ) single points of a neutral and its cation, with the neutral's Hartree–Fock orbitals and G0W0 levels, in PySCF (13 atoms): 482 s on 8 vCPUs (AMD EPYC)."]}